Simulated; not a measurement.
{"formula": "CaSO4", "space_group": "I4_1/a", "property": "effective masses", "method": {"name": "r²SCAN without spin–orbit coupling or phonons, as the bare bands' conductivity masses, averaged over each edge's carriers at 300 K", "program": "The DFT code and BoltzTraP2 26.3.1", "known_error": "We have no test on bands as narrow as its holes', whose masses depend strongly on the functional, and whose real carriers often hop as small polarons, while in our tests the electrons' masses of 12 semiconductors were 8% off HSE06's."}, "notes": ["A carrier's mass is the harmonic mean over directions.", "The distance to the next band is the least at one k-point, among the states within 0.1 eV of the edge.", "Coordinates of k are in the reciprocal axes of the conventional cell.", "The remaining notes are on the crystal's structure and ground state.", "The gap in r²SCAN is typically 20 to 30% too narrow, by our tests."], "caution": "Some of these results are doubtful; see the notes after them.", "values": {"electron_mass_mₑ": 1.4, "electron_masses_by_direction_mₑ": {"in the ab plane": 1.3, "along c": 1.6}, "electron_density_of_states_mass_mₑ": 3.5, "effective_density_of_conduction_states_at_300_K_per_cm3": 1.7e+20, "conduction_bottom_at": "near k = (0.13, 0.47, 0)", "distance_to_the_next_conduction_band_eV": 0.36, "hole_mass_mₑ": 5.9, "hole_masses_by_direction_mₑ": {"in the ab plane": 5.7, "along c": 6.4}, "hole_density_of_states_mass_mₑ": 13, "effective_density_of_valence_states_at_300_K_per_cm3": 1.2e+21, "valence_top_at": "near k = (0.25, 0.23, 0.02)", "distance_to_the_next_valence_band_eV": 0.13}, "structure": {"origin_choice": 2, "cell": {"a": 4.856, "c": 11.601}, "sites": [["Ca", "4a", 0, 0.25, 0.125], ["S", "4b", 0, 0.25, 0.625], ["O", "16f", 0.1071, 0.0197, 0.6958]], "relaxed_in": "r²SCAN", "starting_structure": "a calculated one from the Open Quantum Materials Database"}, "ground_state": {"method": "r²SCAN", "program": "dft", "energy_above_hull_meV_per_atom": 51, "magnetic_order": "none"}, "notes_on_the_results": {"notes": ["HSE06 puts the conduction bottom at Γ, so the electrons' masses may differ from these.", "The remaining notes are on the crystal's structure and ground state.", "The crystal lies 51 meV per atom above another structure of this formula, a measured one (COD 9017811) in space group Cmcm."]}, "run_times": {"this_property": ["r²SCAN single point with band energies, 2 runs (12 atoms, 75 k-points): 8 s (bands at 2 k-points) and 15 s (bands at 67 k-points) on 4 vCPUs (Intel Xeon).", "r²SCAN single point with band energies, 4 runs (12 atoms, 75 k-points): from 3 s (bands at 284 k-points) to 17 s (bands at 320 k-points) on 16 vCPUs, summing to 40 s.", "BoltzTraP2, band interpolation and Boltzmann transport (12 atoms, 7 bands, 555 irreducible k-points): 8 s on 4 vCPUs (Intel Xeon).", "Together these used 13 vCPU-minutes."]}}